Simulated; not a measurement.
{"formula": "RbNa2LiCl4", "space_group": "Cmcm", "property": "orbital make-up of the electronic states", "method": {"name": "r²SCAN+rVV10, with Löwdin's projections of the states", "program": "our DFT code", "known_error": "In our tests on 61 crystals, our DFT code and VASP agreed within 0.05 eV on a centre and 1 point on a share nine times in ten, but another choice of orbitals often changes a share by 10 to 60% of itself, and typically moves a centre by 0.1 eV, or by 0.3 for an early metal's d and 0.7 for a metal's p."}, "notes": ["Our DFT code projects the states on free atoms' orbitals, made orthogonal by Löwdin's method, and our own script averages over energy, so counts and shares are approximate.", "A shell's centre is the mean energy of the middle 80% of its filled states, over all its element's atoms, and its marks are the means around their 10% and 90% points. Its count includes its share of the bonds, so a formally empty shell has one too.", "Energies are from the valence-band top, and states are counted down to −17 eV. A shell may have gaps between its marks, so its centre is a mean and needn't be a level. Weight in a distant band can pull a mark far out, and the centre too.", "The shares of the highest filled and the lowest empty state are means over any states that are degenerate with them. Those within 0.3 eV can differ, since a flatter band nearby can outweigh that state.", "These states are calculated without spin–orbit coupling, which would split Rb 4p.", "The remaining notes are on the crystal's structure and ground state.", "The gap of a halide in r²SCAN+rVV10 is typically 25 to 35% too narrow, by our tests."], "caution": "Some of these results are doubtful; see the notes after them.", "structure": {"cell": {"a": 4.046, "b": 13.844, "c": 13.709}, "sites": [["Rb", "4c", 0, 0.1109, 0.25], ["Na", "8f", 0, 0.3704, 0.0477], ["Li", "4c", 0, 0.84, 0.25], ["Cl", "4a", 0, 0, 0], ["Cl", "4c", 0, 0.4273, 0.25], ["Cl", "8f", 0, 0.2578, 0.6153]], "relaxed_in": "r²SCAN+rVV10", "starting_structure": "a calculated one from the Alexandria database"}, "values": {"filled_shells": {"Rb 4p": {"electrons_per_atom": 6.0, "centre_eV": -8.42, "lower_mark_eV": -8.6, "upper_mark_eV": -8.3}, "Cl 3p": {"electrons_per_atom": 5.8, "centre_eV": -0.89, "lower_mark_eV": -1.8, "upper_mark_eV": -0.2}}, "shares_within_0.3_eV_of_the_valence_band_top_percent": {"Cl 3p": 99, "the rest": 1}, "shares_within_0.3_eV_of_the_conduction_band_bottom_percent": {"Cl 3p": 2, "the rest": 98}, "shares_of_the_highest_filled_state_percent": {"Cl 3p": 99, "the rest": 1}, "shares_of_the_lowest_empty_state_percent": {"the rest": 100}}, "ground_state": {"method": "r²SCAN+rVV10", "program": "our DFT code", "energy_above_hull_meV_per_atom": 13, "magnetic_order": "none"}, "notes_on_the_results": {"notes": ["The highest energy at which Rb 4p holds most of the states is −8.30 eV, and the next band begins 6.10 eV above that.", "The rest of the states lies in shells that aren't named, such as most elements' outer s, or in no orbital, as between the atoms. At the conduction-band bottom it is so large that the named shells are a poor description. Most metals' empty p shells aren't projected on, so their neighbours' counts and shares take in part of that weight."]}, "run_times": {"this_property": ["Our DFT code, r²SCAN+rVV10 single point with density of states (16 atoms, 147 k-points, 784-point k-mesh for the density of states): 29 s on 16 vCPUs (Intel Xeon)."]}}